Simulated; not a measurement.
{"formula": "ZnSnAs2", "space_group": "P-4m2", "property": "piezoelectric response", "method": {"name": "r²SCAN+rVV10, from the Berry phases and stresses of strained cells, the Born charges and the vibrations at Γ, at 0 K, with the response to a field in r²SCAN", "program": "dft", "known_error": "In our tests of r²SCAN on three crystals like wurtzite, d₃₃ was 2 to 20% from the measured one, and a soft crystal's coefficients, or those whose electrons' and atoms' parts largely cancel, can be much further off."}, "notes": ["The coefficients are the independent ones of one domain, in Voigt's notation, with x along a and y in the plane of a and b. e is for a held strain, and d for a free crystal.", "The values leave out spin–orbit coupling.", "The remaining notes are on the crystal's structure and ground state.", "The ground state's two gaps alone don't show whether spin–orbit coupling has inverted the bands."], "caution": "Some of these results are doubtful; see the notes after them.", "values": {"largest_longitudinal_e_C_per_m2": null, "largest_longitudinal_d_pC_per_N": null, "largest_shear_d_pC_per_N": null, "size_of_hydrostatic_d_pC_per_N": null, "largest_longitudinal_g_mV_m_per_N": null, "largest_thickness_coupling_k2_percent": null, "largest_shear_thickness_coupling_k2_percent": null, "largest_clamped_film_e31f_C_per_m2": null, "largest_harvesting_figure_GPa": null, "e_C_per_m2": null, "d_pC_per_N": null}, "structure": {"cell": {"a": 4.143, "c": 5.81}, "sites": [["Zn", "1a", 0, 0, 0], ["Sn", "1c", 0.5, 0.5, 0.5], ["As", "2g", 0, 0.5, 0.2244]], "relaxed_in": "r²SCAN+rVV10", "starting_structure": "a calculated one from the Materials Project"}, "ground_state": {"method": "r²SCAN+rVV10", "program": "dft", "energy_above_hull_meV_per_atom": 0, "magnetic_order": "none"}, "notes_on_the_results": {"notes": ["The numbers that follow are only as calculated, and are too unsure to count as results. In r²SCAN+rVV10 the least direct gap is only 0.15 eV, under our limit of 0.3 eV, below which the response to a field may not be converged.", "Piezoelectric stress coefficients, with x along a and y in the plane of a and b: e₁₅ = 0.12 and e₃₁ = −0.05 C/m². Strain coefficients, for a free crystal, as calculated but too unsure to count: d₁₅ = 2.6 and d₃₁ = −0.5 pC/N.", "Elastic constants, with the atoms free and no field: C₁₁ = 122, C₁₂ = 26.6, C₁₃ = 50.0, C₃₃ = 95.3, C₄₄ = 47.1 and C₆₆ = 24.2 GPa.", "The longitudinal e is largest in size along (x, y, z) = (0.82, 0.00, 0.58), at +0.08 C/m². Of that, +0.80 comes from the electrons with the atoms held, and −0.72 from the atoms' shifts.", "A plate's most nearly longitudinal thickness vibration has a coupling k² of under 0.1%, however the plate is cut. A shear thickness vibration's k² is up to 0.2%, with the normal along a. Its motion is along (x, y, z) = (0.00, 0.00, 1.00), with an e of 0.12 C/m² in size and a stiffness at zero field of 47.1 GPa. The static permittivity along that normal is 17.2.", "In a film that its substrate holds in the plane, the transverse coefficient e₃₁,f, which is the charge on its faces for a stretch in the plane, is up to 0.12 C/m² in size, with the film's normal along the lattice's [110]. With that normal, e₃₁,f is −0.12 C/m² for a stretch along (x, y, z) = (−0.50, 0.50, 0.71), against +0.12 for one across that. Of the −0.12, −0.75 comes from the electrons with the atoms held, and +0.63 from the atoms' shifts, to which the vibration at 238 cm⁻¹ (51% As and 47% Zn, by kinetic energy) gives +0.35. The harvesting figure e₃₁,f²/ε is up to 0.1 GPa, with the normal along the lattice's [110], where the film's relative permittivity is 17.2.", "In size, the largest longitudinal d is 0.8 pC/N, along (x, y, z) = (0.82, 0.00, 0.58). The largest voltage coefficient g of a plate with electrodes on its faces, which is d over the free crystal's permittivity, both along its normal, is 5.4 mV m/N, along (x, y, z) = (0.81, 0.00, 0.58). The largest shear coefficient of any cut is 2.6 pC/N in size, with the field along a, and the shear in a plane that contains the field. The crystal isn't polar, so an equal pressure on all sides gives no polarisation.", "The electrons' and the atoms' parts largely cancel, so e and the figures that follow from it are rough.", "The remaining notes are on the crystal's structure and ground state.", "In r²SCAN+rVV10, a gap as narrow as this crystal's is often half the real one, or less."]}, "run_times": {"this_property": ["r²SCAN+rVV10 finite-difference Γ-point phonons with their ground state (4 atoms, 392 k-points): 30 s on 16 vCPUs (AMD EPYC).", "r²SCAN DFPT permittivity and Born charges with their ground state (4 atoms, 392 k-points, 4,400-point k-mesh for the density and further k-points of its own for the field's response): 63 s on 4 vCPUs (AMD EPYC).", "r²SCAN+rVV10 single point with Berry-phase polarisation, 5 runs (4 atoms, 968 k-points): 41 to 86 s each on 4 vCPUs (AMD EPYC), summing to 5.2 min.", "Together these used 33 vCPU-minutes."]}}